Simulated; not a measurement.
{"series": "W in place of Co at the interfaces of CoSi2 (fluorite)", "what_changes": "the other material or the faces that meet", "about": "These values are gathered from the members' own records, and the series may have further members that aren't given here. A pair of members is compared in the methods that have both. The methods disagree on it if two put it in opposite orders, each by more than any stated margin, and it's otherwise too close to tell if one is within that margin. Signs are counted likewise. A percentage is null where the mean size is within the margin. Agreement between methods doesn't show that they're right.", "quantities": [{"quantity": "segregation energy, in eV: the guest's lowest form at the interface less its lowest in the bulk, so negative where it's bound", "methods_and_checks": [{"for": ["coincidence interface of Si-terminated CoSi2(111) with two sheets of graphene"], "about": "r²SCAN+rVV10 relaxations, from a learned potential's search, with the other methods as single points on those structures, scaled to their own lattices. They're at 0 K, with one guest in a small periodic cell. A guest is kept to its named sort of site, in the bulk too, though it may prefer another. In our tests on 6 cases at interfaces, twice the area moved the lowest segregation energy by 0.04 eV on average (8% of the mean size, and at most 0.11 eV), and the change in the work of separation by 0.07 eV on average (8% of the mean size, and at most 0.18 eV). Harder searches on other potentials found a form over 0.05 eV lower, in the bulk or at the interface, in none of 20 random cases, and on the faces in 4 of 20. None of those tests had a compound wire or SiO2. Too few measurements could be compared to pass or fail our segregation energies at interfaces. Against the only one, a loosely measured enthalpy at Al's interface with Al₂O₃, r²SCAN bound the guest too weakly, by 57% of the measured size."}, {"for": ["coincidence interface of Si-terminated CoSi2(111) with β-Si3N4(0001)", "coincidence interface of Si-terminated CoSi2(111) with N-terminated WC-type TaN(0001)", "coincidence interface of Si-terminated CoSi2(111) with Ru(0001)", "coincidence interface of Si-terminated CoSi2(111) with Ta-terminated WC-type TaN(0001)"], "about": "r²SCAN relaxations, from a learned potential's search, with the other methods as single points on those structures, scaled to their own lattices. They're at 0 K, with one guest in a small periodic cell. A guest is kept to its named sort of site, in the bulk too, though it may prefer another. In our tests on 6 cases at interfaces, twice the area moved the lowest segregation energy by 0.04 eV on average (8% of the mean size, and at most 0.11 eV), and the change in the work of separation by 0.07 eV on average (8% of the mean size, and at most 0.18 eV). Harder searches on other potentials found a form over 0.05 eV lower, in the bulk or at the interface, in none of 20 random cases, and on the faces in 4 of 20. None of those tests had a compound wire or SiO2. Too few measurements could be compared to pass or fail our segregation energies at interfaces. Against the only one, a loosely measured enthalpy at Al's interface with Al₂O₃, r²SCAN bound the guest too weakly, by 57% of the measured size."}], "members": [{"member": "coincidence interface of Si-terminated CoSi2(111) with two sheets of graphene", "r²SCAN+rVV10": -0.7, "rev-vdW-DF2": -0.63, "RPBE+D4": -1.16}, {"member": "coincidence interface of Si-terminated CoSi2(111) with β-Si3N4(0001)", "note": "This cell is only 7.5 Å wide, so its energies depend on the coverage. ", "r²SCAN": -1.18, "PBEsol": -1.0, "RPBE": -1.01}, {"member": "coincidence interface of Si-terminated CoSi2(111) with N-terminated WC-type TaN(0001)", "r²SCAN": -2.53, "PBEsol": -2.44, "RPBE": -2.48}, {"member": "coincidence interface of Si-terminated CoSi2(111) with Ru(0001)", "r²SCAN": -1.93, "PBEsol": -1.9, "RPBE": -1.88}, {"member": "coincidence interface of Si-terminated CoSi2(111) with Ta-terminated WC-type TaN(0001)", "r²SCAN": -1.73, "PBEsol": -1.72, "RPBE": -1.78}], "agreement": {"margin": 0.05, "all methods": {"on_each_member's_sign": {"agree": 5, "disagree": 0}, "on_each_pair's_order": {"agree": 6, "disagree": 0}}, "PBEsol against r²SCAN": {"on_each_member's_sign": {"agree": 4, "disagree": 0}, "on_each_pair's_order": {"agree": 6, "disagree": 0}, "mean_difference": 0.0775, "mean_absolute_difference_as_percent_of_the_mean_size": 4.2, "mean_absolute_difference_in_changes_between_members_as_percent_of_their_mean_size": 13.4}, "RPBE against r²SCAN": {"on_each_member's_sign": {"agree": 4, "disagree": 0}, "on_each_pair's_order": {"agree": 6, "disagree": 0}, "mean_difference": 0.055, "mean_absolute_difference_as_percent_of_the_mean_size": 4.3, "mean_absolute_difference_in_changes_between_members_as_percent_of_their_mean_size": 15.5}}}, {"quantity": "change in the ideal work of separation, in eV for each guest, when the interface is parted into two free faces, with the guest on the face of the wire", "methods_and_checks": [{"for": ["coincidence interface of Si-terminated CoSi2(111) with two sheets of graphene"], "about": "r²SCAN+rVV10 relaxations, from a learned potential's search, with the other methods as single points on those structures, scaled to their own lattices. They're at 0 K, with one guest in a small periodic cell. A guest is kept to its named sort of site, in the bulk too, though it may prefer another. In our tests on 6 cases at interfaces, twice the area moved the lowest segregation energy by 0.04 eV on average (8% of the mean size, and at most 0.11 eV), and the change in the work of separation by 0.07 eV on average (8% of the mean size, and at most 0.18 eV). Harder searches on other potentials found a form over 0.05 eV lower, in the bulk or at the interface, in none of 20 random cases, and on the faces in 4 of 20. None of those tests had a compound wire or SiO2. This sort missed its lab check, of the sign of a guest's effect on adhesion. With the guest in the lowest form that counted on either face, r²SCAN (in some cases r²SCAN+rVV10) had the right sign in 12 of 13 cases where it lowers a measured adhesion, and in 6 of 11 where it raises one (3 of 11 before we found values on oxides' faces unsound, and stopped counting them). With the guest kept on the wire's face those were 9 of 13 and 9 of 11. Most of the measurements are loose, and a bare face can be far more reactive than a real one."}, {"for": ["coincidence interface of Si-terminated CoSi2(111) with β-Si3N4(0001)", "coincidence interface of Si-terminated CoSi2(111) with N-terminated WC-type TaN(0001)", "coincidence interface of Si-terminated CoSi2(111) with Ru(0001)", "coincidence interface of Si-terminated CoSi2(111) with Ta-terminated WC-type TaN(0001)"], "about": "r²SCAN relaxations, from a learned potential's search, with the other methods as single points on those structures, scaled to their own lattices. They're at 0 K, with one guest in a small periodic cell. A guest is kept to its named sort of site, in the bulk too, though it may prefer another. In our tests on 6 cases at interfaces, twice the area moved the lowest segregation energy by 0.04 eV on average (8% of the mean size, and at most 0.11 eV), and the change in the work of separation by 0.07 eV on average (8% of the mean size, and at most 0.18 eV). Harder searches on other potentials found a form over 0.05 eV lower, in the bulk or at the interface, in none of 20 random cases, and on the faces in 4 of 20. None of those tests had a compound wire or SiO2. This sort missed its lab check, of the sign of a guest's effect on adhesion. With the guest in the lowest form that counted on either face, r²SCAN (in some cases r²SCAN+rVV10) had the right sign in 12 of 13 cases where it lowers a measured adhesion, and in 6 of 11 where it raises one (3 of 11 before we found values on oxides' faces unsound, and stopped counting them). With the guest kept on the wire's face those were 9 of 13 and 9 of 11. Most of the measurements are loose, and a bare face can be far more reactive than a real one."}], "members": [{"member": "coincidence interface of Si-terminated CoSi2(111) with two sheets of graphene", "r²SCAN+rVV10": -0.01, "rev-vdW-DF2": 0.0, "RPBE+D4": 0.15}, {"member": "coincidence interface of Si-terminated CoSi2(111) with β-Si3N4(0001)", "note": "This cell is only 7.5 Å wide, so its energies depend on the coverage. So its faces are metastable, and the value of a guest that disturbs them is unsure by up to about 0.8 eV. ", "r²SCAN": 0.26, "PBEsol": 0.22, "RPBE": 0.2}, {"member": "coincidence interface of Si-terminated CoSi2(111) with N-terminated WC-type TaN(0001)", "note": "The clean CoSi2 parts more easily within itself, so this isn't where the joint would break, and its own atoms may also gain by staying on the other face. So its faces are metastable, and the value of a guest that disturbs them is unsure by up to about 1.6 eV.", "r²SCAN": 1.7, "PBEsol": 1.82, "RPBE": 1.82}, {"member": "coincidence interface of Si-terminated CoSi2(111) with Ru(0001)", "note": "The clean CoSi2 parts more easily within itself, so this isn't where the joint would break, and its own atoms may also gain by staying on the other face.", "r²SCAN": 1.12, "PBEsol": 1.29, "RPBE": 1.24}, {"member": "coincidence interface of Si-terminated CoSi2(111) with Ta-terminated WC-type TaN(0001)", "note": "The clean CoSi2 parts more easily within itself, so this isn't where the joint would break, and its own atoms may also gain by staying on the other face.", "r²SCAN": 0.92, "PBEsol": 1.12, "RPBE": 1.15}], "agreement": {"margin": 0.05, "all methods": {"on_each_member's_sign": {"agree": 4, "disagree": 0, "too_close_to_tell": 1}, "on_each_pair's_order": {"agree": 6, "disagree": 0}}, "PBEsol against r²SCAN": {"on_each_member's_sign": {"agree": 4, "disagree": 0}, "on_each_pair's_order": {"agree": 6, "disagree": 0}, "mean_difference": 0.113, "mean_absolute_difference_as_percent_of_the_mean_size": 13.3, "mean_absolute_difference_in_changes_between_members_as_percent_of_their_mean_size": 17.0}, "RPBE against r²SCAN": {"on_each_member's_sign": {"agree": 4, "disagree": 0}, "on_each_pair's_order": {"agree": 6, "disagree": 0}, "mean_difference": 0.102, "mean_absolute_difference_as_percent_of_the_mean_size": 13.2, "mean_absolute_difference_in_changes_between_members_as_percent_of_their_mean_size": 19.2}}}, {"quantity": "change in the ideal work of separation, in eV for each guest, when the interface is parted into two free faces, with the guest on the face of the other material", "methods_and_checks": ["r²SCAN relaxations, from a learned potential's search, with the other methods as single points on those structures, scaled to their own lattices. They're at 0 K, with one guest in a small periodic cell. A guest is kept to its named sort of site, in the bulk too, though it may prefer another. In our tests on 6 cases at interfaces, twice the area moved the lowest segregation energy by 0.04 eV on average (8% of the mean size, and at most 0.11 eV), and the change in the work of separation by 0.07 eV on average (8% of the mean size, and at most 0.18 eV). Harder searches on other potentials found a form over 0.05 eV lower, in the bulk or at the interface, in none of 20 random cases, and on the faces in 4 of 20. None of those tests had a compound wire or SiO2. This sort missed its lab check, of the sign of a guest's effect on adhesion. With the guest in the lowest form that counted on either face, r²SCAN (in some cases r²SCAN+rVV10) had the right sign in 12 of 13 cases where it lowers a measured adhesion, and in 6 of 11 where it raises one (3 of 11 before we found values on oxides' faces unsound, and stopped counting them). With the guest kept on the wire's face those were 9 of 13 and 9 of 11. Most of the measurements are loose, and a bare face can be far more reactive than a real one."], "members": [{"member": "coincidence interface of Si-terminated CoSi2(111) with N-terminated WC-type TaN(0001)", "note": "The clean CoSi2 parts more easily within itself, so this isn't where the joint would break, and its own atoms may also gain by staying on the other face. So its faces are metastable, and the value of a guest that disturbs them is unsure by up to about 1.6 eV.", "r²SCAN": 0.37, "PBEsol": 0.51, "RPBE": 0.87}, {"member": "coincidence interface of Si-terminated CoSi2(111) with Ru(0001)", "note": "The clean CoSi2 parts more easily within itself, so this isn't where the joint would break, and its own atoms may also gain by staying on the other face.", "r²SCAN": 2.11, "PBEsol": 2.25, "RPBE": 2.16}, {"member": "coincidence interface of Si-terminated CoSi2(111) with Ta-terminated WC-type TaN(0001)", "note": "The clean CoSi2 parts more easily within itself, so this isn't where the joint would break, and its own atoms may also gain by staying on the other face.", "r²SCAN": 2.42, "PBEsol": 2.9, "RPBE": 2.51}], "agreement": {"margin": 0.05, "all methods": {"on_each_member's_sign": {"agree": 3, "disagree": 0}, "on_each_pair's_order": {"agree": 3, "disagree": 0}}, "PBEsol against r²SCAN": {"on_each_member's_sign": {"agree": 3, "disagree": 0}, "on_each_pair's_order": {"agree": 3, "disagree": 0}, "mean_difference": 0.253, "mean_absolute_difference_as_percent_of_the_mean_size": 15.5, "mean_absolute_difference_in_changes_between_members_as_percent_of_their_mean_size": 16.6}, "RPBE against r²SCAN": {"on_each_member's_sign": {"agree": 3, "disagree": 0}, "on_each_pair's_order": {"agree": 3, "disagree": 0}, "mean_difference": 0.213, "mean_absolute_difference_as_percent_of_the_mean_size": 13.1, "mean_absolute_difference_in_changes_between_members_as_percent_of_their_mean_size": 22.0}}}]}